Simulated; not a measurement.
{"formula": "Sr4PbSe5", "space_group": "I4/m", "property": "spin–orbit splittings at the band edges", "method": {"name": "r²SCAN with spin–orbit coupling", "program": "dft", "known_error": "In our tests on 11 semiconductors with no atom heavier than tellurium, r²SCAN's split-off energies were typically 5% under the measured ones (in Carrier and Wei, arXiv:cond-mat/0403409), while its gaps are usually too narrow, and its spin splittings have had only one test against measurement (Sakano et al., arXiv:1205.3005)."}, "notes": ["The bands, and so the gap, were made self-consistent with spin–orbit coupling, with no atom moved.", "The crystal has an inversion, which with time reversal keeps every level twofold, so no band's spins are split.", "Coordinates of k are in the reciprocal axes of the conventional cell.", "The remaining notes are on the crystal's structure and ground state.", "The gap in r²SCAN+rVV10 is typically 20 to 30% too narrow, by our tests.", "With spin–orbit coupling a gap in r²SCAN+rVV10 is usually too narrow, so it needn't be nearer the real one than the gap without."], "values": {"r²SCAN_gap_without_the_coupling_eV": 2.5, "r²SCAN_gap_with_the_coupling_eV": 2.02, "valence_top_at": "zone-boundary point k = (0.5, 0.5, 0.5)", "conduction_bottom_at": "zone-boundary point k = (0.5, 0.5, 0.5)", "valence_spin_splitting_meV": 0, "valence_spin_splitting_coefficient_α_eV_Å": 0, "conduction_spin_splitting_meV": 0, "conduction_spin_splitting_coefficient_α_eV_Å": 0}, "structure": {"cell": {"a": 9.848, "c": 6.219}, "sites": [["Sr", "8h", 0.2008, 0.3988, 0], ["Pb", "2a", 0, 0, 0], ["Se", "2b", 0, 0, 0.5], ["Se", "8h", 0.0999, 0.6997, 0]], "relaxed_in": "r²SCAN+rVV10", "starting_structure": "a calculated one from the Alexandria database"}, "ground_state": {"method": "r²SCAN+rVV10", "program": "dft", "energy_above_hull_meV_per_atom": 4, "magnetic_order": "none"}, "notes_on_the_results": {"notes": ["Without the coupling, the conduction edge at the zone-boundary point k = (0.5, 0, 0.5) has three levels within 1.08 eV. With it, the second pair of levels there lies 1.35 eV higher than the first, and the third 1.69 eV higher. The closest fit to one threefold level has a split-off energy of 1.20 eV. That doesn't count as a value, since levels so far apart may be unrelated, and fit by chance.", "Without the coupling, the valence edge isn't a threefold level that lies clear of the other bands, so it gets no split-off energy."]}, "run_times": {"this_property": ["r²SCAN single point, 2 runs (10 atoms): 6 s (32 k-points) and 19 s (160 k-points) on 4 vCPUs (Intel Xeon).", "r²SCAN single point with band energies, 2 runs (10 atoms, 32 k-points): 29 s (bands at 47 k-points) and 29 s (bands at 51 k-points) on 4 vCPUs (Intel Xeon).", "r²SCAN+SOC single point with band energies (10 atoms, 32 k-points, with a search for the band edges over many further k-points): 29 s on 16 vCPUs (Intel Xeon).", "Together these used 13 vCPU-minutes."]}}